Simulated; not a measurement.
{"formula": "Cs2BaTa6O3Br15", "space_group": "P-31c", "property": "electric field gradients and quadrupole couplings", "method": {"name": "r²SCAN+rVV10", "program": "dft", "known_error": "In our tests on 74 crystals, none a known magnet or with a U, 83 quadrupole couplings lay typically 10% from the measured ones, but small ones can be far off, and in four salts with nearly degenerate d orbitals Fe's Mössbauer splittings were mostly 1.6 to 3 times too large."}, "notes": ["The gradients are for atoms at rest. Vzz is the tensor's principal value of largest size. A coupling is the size of eQVzz/h, for the isotope's tabulated quadrupole moment Q (Stone, IAEA, INDC(NDS)-0833, 2021). A site's number counts its element's sites in the structure's order.", "Spin–orbit coupling is left out, which can move the gradients at and beside Ta. In our tests it moved some heavy elements' by next to nothing, and Bi's in Bi₂Se₃ by over half.", "The gradients are those of the magnetic state, whose order, uneven filling of the orbitals or slight distortion can give a site a gradient or an asymmetry that the structure's symmetry forbids. Where it makes a site's atoms differ, the largest is given. An NQR line leaves out the hyperfine field of that order, which would split it.", "The remaining notes are on the crystal's structure and ground state.", "The ground state's band edges weren't searched for again with spin–orbit coupling, so its gap with that may be too wide. The ground state's two gaps alone don't show whether spin–orbit coupling has inverted the bands.", "Without a U, r²SCAN+rVV10 can turn an insulating oxide or halide with moments into a metal.", "r²SCAN+rVV10 can give a metal moments that are too large, or that the real one lacks, and can choose the wrong order."], "caution": "Some of these results are doubtful; see the notes after them.", "structure": {"cell": {"a": 9.727, "c": 17.886}, "sites": [["Cs", "4f", "1/3", "2/3", 0.5454], ["Ba", "2c", "1/3", "2/3", 0.25], ["Ta", "12i", 0.0147, 0.1846, 0.1838], ["O", "6h", 0.1713, 0.8287, 0.25], ["Br", "6h", 0.7893, 0.2107, 0.25], ["Br", "12i", 0.0159, 0.2217, 0.9155], ["Br", "12i", 0.061, 0.4511, 0.111]], "relaxed_in": "r²SCAN+rVV10", "starting_structure": "a calculated one from the Materials Cloud three-dimensional crystals database, as copied in the data set Massive Atomic Diversity"}, "values": {"sites": {"Cs": {"Vzz_1e21_V_per_m2": 1.51, "asymmetry": 0.0, "isotope": "133Cs", "quadrupole_coupling_size_MHz": 0.125, "highest_NQR_line_MHz": 0.027}, "Ba": {"Vzz_1e21_V_per_m2": 6.79, "asymmetry": 0.0, "isotope": "137Ba", "quadrupole_coupling_size_MHz": 38.7, "highest_NQR_line_MHz": 19.4}, "Ta": {"Vzz_1e21_V_per_m2": 28.2, "asymmetry": 0.71, "isotope": "181Ta", "quadrupole_coupling_size_MHz": 2164, "highest_NQR_line_MHz": 439}, "O": {"Vzz_1e21_V_per_m2": 2.12, "asymmetry": 0.14, "isotope": "17O", "quadrupole_coupling_size_MHz": 1.31, "highest_NQR_line_MHz": 0.393}, "Br1": {"Vzz_1e21_V_per_m2": -21.2, "asymmetry": 0.65, "Vzz_axis": "at 87° to its shortest bond (to Ta)", "isotope": "79Br", "quadrupole_coupling_size_MHz": 158, "highest_NQR_line_MHz": 84.5}, "Br2": {"Vzz_1e21_V_per_m2": -18.0, "asymmetry": 0.9, "Vzz_axis": "at 88° to its shortest bond (to Ta)", "isotope": "79Br", "quadrupole_coupling_size_MHz": 134, "highest_NQR_line_MHz": 75.7}, "Br3": {"Vzz_1e21_V_per_m2": 19.7, "asymmetry": 0.39, "Vzz_axis": "towards a neighbouring Ta", "isotope": "79Br", "quadrupole_coupling_size_MHz": 147, "highest_NQR_line_MHz": 75.3}}}, "ground_state": {"method": "r²SCAN+rVV10", "program": "dft", "energy_above_hull_meV_per_atom": 2, "magnetic_order": "ferromagnetic", "kind_of_order_is_decided_in_this_method": false}, "notes_on_the_results": {"notes": ["By Löwdin's projections, Br1's p orbital along the axis of Vzz holds 1.87 electrons, and the two across it 1.68 each on average; Br2's p orbital along the axis of Vzz holds 1.85 electrons, and the two across it 1.70 each on average; Br3's p orbital along the axis of Vzz holds 1.71 electrons, and the two across it 1.86 each on average. These counts move charge from anions to cations, so they compare only between sites with like neighbours, and to about 0.03 electron. In our tests an imbalance of under 0.2 electron followed the gradient poorly.", "At Cs, Ba, Ta and O, a coarser mesh of k-points may change the gradient by up to a quarter, or by 0.04 × 10²¹ V/m² where it is small.", "Where the asymmetry is near 1, Vzz's sign and axis say little.", "The remaining notes are on the crystal's structure and ground state.", "The magnetic order is undecided, since a rougher run with opposed spins, which are slight within the atomic spheres, ended near or below parallel spins and wasn't followed up.", "The ground state's Fermi level lies less than 0.1 eV above a gap of about 0.4 eV, with 2 electrons between them for every 54 atoms, and less than 0.1 eV below a gap of about 1.4 eV, with 2 holes between them for every 54 atoms."]}, "run_times": {"this_property": ["r²SCAN+rVV10 single point with electric field gradients, 2 runs (54 atoms, spin-polarised): 2.4 min (48 k-points) and 2.9 min (75 k-points) on 16 vCPUs (AMD EPYC).", "r²SCAN+rVV10 single point (54 atoms, 75 k-points, spin-polarised): 3.3 min on 16 vCPUs (AMD EPYC).", "Together these used 2.3 vCPU-hours."]}}